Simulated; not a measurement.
{"formula": "Fr2CaBr4", "space_group": "I4/mmm", "property": "electric field gradients and quadrupole couplings", "method": {"name": "r²SCAN+rVV10", "program": "dft", "known_error": "In our tests on 74 crystals, 83 quadrupole couplings of various elements lay typically 10% from the measured ones, and within 25% four times in five, though small ones can be far off."}, "notes": ["The gradients are for atoms at rest. Vzz is the tensor's principal value of largest size. A coupling is the size of eQVzz/h, for the isotope's tabulated quadrupole moment Q (Stone, IAEA, INDC(NDS)-0833, 2021). A site's number counts its element's sites in the structure's order.", "We haven't compared a gradient at Fr with measurement, so the known error doesn't cover it.", "The values leave out spin–orbit coupling.", "The remaining notes are on the crystal's structure and ground state.", "Nearly all the compounds of Fr from which the hull is built are copies of like elements' compounds, so a missing competing phase is likelier than usual.", "The gap of a halide in r²SCAN+rVV10 is typically 25 to 35% too narrow, by our tests.", "With spin–orbit coupling a gap in r²SCAN+rVV10 is usually too narrow, so it needn't be nearer the real one than the gap without."], "structure": {"cell": {"a": 5.635, "c": 18.223}, "sites": [["Fr", "4e", 0, 0, 0.3574], ["Ca", "2a", 0, 0, 0], ["Br", "4c", 0, 0.5, 0], ["Br", "4e", 0, 0, 0.158]], "relaxed_in": "r²SCAN+rVV10", "starting_structure": "a guess, made by putting other elements into another crystal's structure, with its cell estimated from like compounds, by learned potentials and a fit to DFT's volumes"}, "values": {"sites": {"Fr": {"Vzz_1e21_V_per_m2": -3.8, "asymmetry": 0.0}, "Ca": {"Vzz_1e21_V_per_m2": -0.42, "asymmetry": 0.0, "isotope": "43Ca", "quadrupole_coupling_size_MHz": 0.415, "highest_NQR_line_MHz": 0.089}, "Br1": {"Vzz_1e21_V_per_m2": 7.24, "asymmetry": 0.28, "Vzz_axis": "at right angles to c (towards a neighbouring Ca)", "isotope": "79Br", "quadrupole_coupling_size_MHz": 54.0, "highest_NQR_line_MHz": 27.4}, "Br2": {"Vzz_1e21_V_per_m2": 3.73, "asymmetry": 0.0, "Vzz_axis": "along c (towards a neighbouring Ca)", "isotope": "79Br", "quadrupole_coupling_size_MHz": 27.9, "highest_NQR_line_MHz": 13.9}}}, "ground_state": {"method": "r²SCAN+rVV10", "program": "dft", "energy_above_hull_meV_per_atom": 9, "magnetic_order": "none"}, "notes_on_the_results": {"notes": ["By Löwdin's projections, Br1's p orbital along the axis of Vzz holds 1.80 electrons, and the two across it 1.90 each on average; Br2's p orbital along the axis of Vzz holds 1.86 electrons, and the two across it 1.92 each on average. These counts move charge from anions to cations, so they compare only between sites with like neighbours, and to about 0.03 electron. In our tests an imbalance of under 0.2 electron followed the gradient poorly."]}, "run_times": {"this_property": ["r²SCAN+rVV10 single point with electric field gradients (7 atoms, 147 k-points): 25 s on 4 vCPUs (Intel Xeon).", "r²SCAN+rVV10 single point (7 atoms, 147 k-points): 30 s on 4 vCPUs (Intel Xeon).", "Together these used 3.7 vCPU-minutes."]}}